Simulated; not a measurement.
{"formula": "MgZn10Ga2", "space_group": "Fmmm", "property": "relaxed structure and formation energy", "method": {"name": "r²SCAN", "program": "dft", "known_error": "On alloys and other crystals with few anions or none in our tests, it missed measured formation enthalpies by 0.05 eV per atom and volumes by 1.5% on average. Its competing phases and elements may have used any of our builds. Put on one zero, their energies agreed within 0.13 meV per atom in nine of ten, but about one magnetic run in fifty ended in another state."}, "notes": ["A learned potential took the relaxation's first steps, and DFT finished it. No distortion of lower symmetry was looked for, except any that an order of spins or orbitals brings, so the crystal may be unstable against one.", "The hull is built from a list of measured and predicted phases of these elements, in the same method. Most of those were relaxed by a learned potential and then loosely by DFT, which in a few left the potential's cell as it was.", "The states at the Fermi level are averaged over about 0.1 eV.", "A label such as Zn1 counts that element's sites, in the structure's order.", "The formation energy is relative to hcp Mg, hcp Zn and α-Ga.", "Our list of phases has no other structure of this formula, so none was compared."], "structure": {"cell": {"a": 5.325, "b": 12.229, "c": 12.444}, "sites": [["Mg", "4a", 0, 0, 0], ["Zn", "8e", 0.25, 0.25, 0], ["Zn", "16m", 0, 0.1102, 0.3926], ["Zn", "16m", 0, 0.1788, 0.1743], ["Ga", "8d", 0.25, 0, 0.25]], "relaxed_in": "r²SCAN", "before_relaxation": {"source": "a calculated one from the Alexandria database", "space_group": "Fmmm", "cell": {"a": 5.363, "b": 12.506, "c": 12.789}, "sites": [["Mg", "4a", 0, 0, 0], ["Zn", "8e", 0.25, 0.25, 0], ["Zn", "16m", 0, 0.1083, 0.3954], ["Zn", "16m", 0, 0.1805, 0.1743], ["Ga", "8d", 0.25, 0, 0.25]]}}, "values": {"formation_energy_eV_per_atom": 0.048, "energy_above_hull_meV_per_atom": 90, "cohesive_energy_eV_per_atom": 1.65, "band_gap_eV": 0.0, "states_at_fermi_level_per_eV_per_atom": 0.25, "unenhanced_sommerfeld_coefficient_mJ_per_K2_per_mol_of_atoms": 0.59, "density_g_per_cm3": 6.7, "volume_Å3_per_atom": 15.59, "magnetic_order": "none", "dimensions_of_bonding": 3, "is_polar": false, "nearest_neighbours_Å": {"Zn–Zn": 2.55, "Zn–Ga": 2.6, "Mg–Zn": 3.08}, "neighbours": {"Mg": "16 Zn (4 at 3.08, 8 at 3.27 and 4 at 3.33 Å) and 4 Ga at 3.38 Å", "Zn1": "10 Zn (4 at 2.55, 2 at 2.66 and 4 at 2.69 Å) and 2 Mg at 3.33 Å [icosahedron]", "Zn2": "8 Zn at 2.55 to 2.91 Å, 2 Ga at 2.60 Å and 2 Mg at 3.27 Å [distorted icosahedron]", "Zn3": "11 Zn at 2.57 to 3.26 Å, 2 Ga at 2.73 Å and 1 Mg at 3.08 Å", "Ga": "8 Zn (4 at 2.60 and 4 at 2.73 Å), 2 Ga at 2.66 Å and 2 Mg at 3.38 Å [icosahedron]"}, "lowest_mixture_of_other_formulas": [{"formula": "Mg2Zn11", "space_group": "Pm-3", "share_of_atoms": 0.5, "formation_energy_eV_per_atom": -0.084, "structure_is_from": "the Materials Project"}, {"formula": "Zn", "share_of_atoms": 0.346}, {"formula": "Ga", "share_of_atoms": 0.154}], "energy_above_that_mixture_meV_per_atom": 90}, "notes_on_the_results": {"notes": ["No lower state came from starting with parallel spins."]}, "run_times": {"relaxation_and_ground_state": ["The learned potential PET-MAD, first guess at the structure, which DFT may not use (13 atoms): 14 s on 4 vCPUs (Intel Xeon).", "r²SCAN single point, 4 runs (13 atoms): from 10 s (160 k-points, light settings) to 20 s (160 k-points, spin-polarised, light settings) on 4 vCPUs (AMD EPYC), summing to 61 s.", "r²SCAN single point (13 atoms, 500 k-points): 10 s on 16 vCPUs (AMD EPYC).", "r²SCAN relaxation, 2 runs (13 atoms): 17 s (180 k-points, 8 steps) and 20 s (500 k-points, 5 steps) on 16 vCPUs (AMD EPYC).", "r²SCAN single point with band energies (13 atoms, 256 k-points, bands at 223 k-points): 13 s on 16 vCPUs (AMD EPYC).", "Together these used 21 vCPU-minutes."]}}